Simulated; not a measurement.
{"formula": "MgHf2Zr3N6", "space_group": "C2/m", "property": "relaxed structure and formation energy", "method": {"name": "r²SCAN", "program": "dft", "known_error": "On compounds other than oxides and halides in our tests, it missed measured formation enthalpies by 0.06 eV per atom and volumes by 1.6% on average. Its competing phases and elements may have used any of our builds. Put on one zero, their energies agreed within 0.13 meV per atom in nine of ten, but about one magnetic run in fifty ended in another state."}, "notes": ["A learned potential took the relaxation's first steps, and DFT finished it. No distortion of lower symmetry was looked for, except any that an order of spins or orbitals brings, so the crystal may be unstable against one.", "The values with spin–orbit coupling rest on a further run, with no atom moved. All the others leave it out.", "The hull is built from a list of measured and predicted phases of these elements, in the same method. Most of those were relaxed by a learned potential and then loosely by DFT, which in a few left the potential's cell as it was.", "In our tests the cohesive energies of 22 transition metals missed by 0.4 eV per atom on average, and a compound carries its elements' errors in proportion.", "The states at the Fermi level are averaged over about 0.1 eV.", "A label such as Zr1 counts that element's sites, in the structure's order.", "The formation energy is relative to hcp Mg, hcp Hf, ω-Zr (lower in r²SCAN than its usual form) and N₂ molecules.", "Our list of phases has no other structure of this formula, so none was compared."], "structure": {"cell": {"a": 5.537, "b": 9.6, "c": 5.567, "beta": 109.4}, "sites": [["Mg", "2a", 0, 0, 0], ["Hf", "4g", 0, 0.3342, 0], ["Zr", "2d", 0, 0.5, 0.5], ["Zr", "4h", 0, 0.1623, 0.5], ["N", "4i", 0.2514, 0, 0.7628], ["N", "8j", 0.2473, 0.1663, 0.2439]], "relaxed_in": "r²SCAN", "before_relaxation": {"source": "a calculated one from the Alexandria database", "space_group": "C2/m", "cell": {"a": 5.557, "b": 9.641, "c": 5.611, "beta": 109.37}, "sites": [["Mg", "2a", 0, 0, 0], ["Hf", "4g", 0, 0.334, 0], ["Zr", "2d", 0, 0.5, 0.5], ["Zr", "4h", 0, 0.1623, 0.5], ["N", "4i", 0.2526, 0, 0.7647], ["N", "8j", 0.2469, 0.1669, 0.2417]]}}, "values": {"formation_energy_eV_per_atom": -1.844, "energy_above_hull_meV_per_atom": 25, "cohesive_energy_eV_per_atom": 6.86, "band_gap_eV": 0.0, "states_at_fermi_level_per_eV_per_atom": 0.25, "unenhanced_sommerfeld_coefficient_mJ_per_K2_per_mol_of_atoms": 0.58, "density_g_per_cm3": 8.79, "volume_Å3_per_atom": 11.63, "magnetic_order": "none", "formation_energy_with_spin_orbit_eV_per_atom": -1.842, "band_gap_with_spin_orbit_eV": 0.0, "states_at_fermi_level_with_spin_orbit_per_eV_per_atom": 0.25, "dimensions_of_bonding": 3, "is_polar": false, "nearest_neighbours_Å": {"Mg–N": 2.21, "Hf–N": 2.23, "Zr–N": 2.27}, "neighbours": {"Mg": "6 N (2 at 2.21 and 4 at 2.24 Å) [MgN₆ octahedron]", "Hf": "6 N (2 at 2.23 and 4 at 2.25 Å), 3 Hf (1 at 3.18 and 2 at 3.21 Å), 3 Mg (2 at 3.19 and 1 at 3.21 Å) and 6 Zr (4 at 3.21 and 2 at 3.24 Å) [HfN₆ octahedron]", "Zr1": "6 N (4 at 2.28 and 2 at 2.32 Å), 6 Zr (4 at 3.18 and 2 at 3.24 Å), 4 Hf at 3.21 Å and 2 Mg at 3.21 Å [ZrN₆ octahedron]", "Zr2": "6 N (2 at 2.27, 2 at 2.28 and 2 at 2.32 Å), 6 Zr (1 at 3.12, 2 at 3.18 and 3 at 3.24 Å), 2 Mg at 3.19 Å and 4 Hf (2 at 3.21 and 2 at 3.24 Å) [ZrN₆ octahedron]", "N1": "1 Mg at 2.21 Å, 2 Hf at 2.23 Å and 3 Zr (2 at 2.27 and 1 at 2.32 Å)", "N2": "1 Mg at 2.24 Å, 2 Hf at 2.25 Å and 3 Zr (2 at 2.28 and 1 at 2.32 Å)"}, "lowest_mixture_of_other_formulas": [{"formula": "HfZrN2", "space_group": "P6_3/mmc", "share_of_atoms": 0.5, "formation_energy_eV_per_atom": -1.97, "structure_is_from": "Alexandria"}, {"formula": "MgZr3N4", "space_group": "Pm-3m", "share_of_atoms": 0.333, "formation_energy_eV_per_atom": -1.813, "structure_is_from": "our own calculations"}, {"formula": "MgHfN2", "space_group": "I4_1/amd", "share_of_atoms": 0.167, "formation_energy_eV_per_atom": -1.68, "structure_is_by_analogy": true}], "energy_above_that_mixture_meV_per_atom": 25}, "notes_on_the_results": {"notes": ["Through its 6 N, Mg shares edges with 6 Hf and 6 Zr, and corners with 6 Zr. Through its 6 N, Hf shares edges with 3 Mg, 3 Hf and 6 Zr, and corners with 6 Zr. Through its 6 N, each Zr shares edges with 2 Mg, 4 Hf and 6 Zr, and corners with 2 Mg and 4 Hf.", "No lower state came from starting with parallel spins."]}, "run_times": {"relaxation_and_ground_state": ["The learned potential PET-MAD, first guess at the structure, which DFT may not use (12 atoms): 14 s on 4 vCPUs (AMD EPYC).", "r²SCAN single point, 2 runs (12 atoms): 14 s (294 k-points, light settings) and 15 s (4×4×4 k-mesh, spin-polarised) on 4 vCPUs (AMD EPYC).", "r²SCAN single point, 3 runs (12 atoms): from 9 s (294 k-points, spin-polarised, light settings) to 11 s (648 k-points) on 16 vCPUs (AMD EPYC), summing to 30 s.", "r²SCAN relaxation (12 atoms, 288 k-points, 5 steps): 14 s on 16 vCPUs (AMD EPYC).", "r²SCAN single point with band energies (12 atoms, 288 k-points, bands at 452 k-points): 17 s on 16 vCPUs (AMD EPYC).", "r²SCAN single point with density of states (12 atoms, 135 k-points, 1,080-point k-mesh for the density of states): 13 s on 16 vCPUs (AMD EPYC).", "r²SCAN+SOC single point with density of states (12 atoms, 135 k-points, 1,080-point k-mesh for the density of states): 56 s on 16 vCPUs (AMD EPYC).", "Together these used 38 vCPU-minutes."]}}